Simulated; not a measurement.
{"formula": "Sc2HfAu3", "space_group": "Cmmm", "property": "Mössbauer parameters", "of": {"nucleus": "197Au"}, "method": {"name": "r²SCAN", "program": "dft", "known_error": "Those of linear gold(I) were 11 to 38% too small, and those of square-planar gold(III) up to 1.9 mm/s off, most of all where the measured one is near zero."}, "notes": ["Spin–orbit coupling is left out, which can move the gradients at and beside Hf and Au. In our tests it moved some heavy elements' by next to nothing, and Bi's in Bi₂Se₃ by over half.", "The line was fitted to shifts from −1.47 to +2.45 mm/s, so one outside that range may be further off."], "caution": "Some of these results are doubtful; see the notes after them.", "values": {"sites": {"Au1": {"isomer_shift_mm_per_s": null, "quadrupole_splitting_mm_per_s": -0.59, "Vzz_1e21_V_per_m2": -5.1, "asymmetry": 0.73, "Vzz_axis": "along a"}, "Au2": {"isomer_shift_mm_per_s": null, "quadrupole_splitting_mm_per_s": 0.3, "Vzz_1e21_V_per_m2": 2.69, "asymmetry": 0.62, "Vzz_axis": "along a"}}}, "structure": {"cell": {"a": 4.801, "b": 14.408, "c": 3.37}, "sites": [["Sc", "4i", 0, 0.3312, 0], ["Hf", "2a", 0, 0, 0], ["Au", "2c", 0.5, 0, 0.5], ["Au", "4j", 0, 0.1629, 0.5]], "relaxed_in": "r²SCAN", "starting_structure": "a calculated one from the Alexandria database"}, "ground_state": {"method": "r²SCAN", "program": "dft", "energy_above_hull_meV_per_atom": 60, "magnetic_order": "none"}, "notes_on_the_results": {"notes": ["The parameters are for atoms at rest. Velocities are for the γ ray of 77.3 keV. The splitting has the sign of eQVzz, for the ground level's tabulated quadrupole moment Q of +547 mb (Stone, IAEA, INDC(NDS)-0833, 2021). A site's number counts its element's sites in the structure's order.", "At Au1 the isomer shift comes out as +5.31 mm/s.", "At Au2 the isomer shift comes out as +5.76 mm/s.", "At Au2, a coarser mesh of k-points changes the quadrupole splitting by 0.02 mm/s.", "By Löwdin's projections in the DFT code, Au1's d orbitals hold 9.55 electrons, and dxy + dx²−y² − (dxz + dyz)/2 − dz² is +0.03, with z along the axis of Vzz; Au2's d orbitals hold 9.56 electrons, and dxy + dx²−y² − (dxz + dyz)/2 − dz² is −0.02, with z along the axis of Vzz. These counts move charge from anions to cations, so they compare only between sites with like neighbours, and to about 0.03 electron. A positive imbalance makes Vzz more positive, but uneven p orbitals, which aren't counted, often outweigh it.", "The isomer shift is against a source in Pt, from the density at the nucleus by a straight line that is fitted to the measured shifts of 12 sites. It misses those by nearly a fifth of their range, so the shift isn't given as a value."]}, "run_times": {"this_property": ["r²SCAN single point with electric field gradients (6 atoms, 3,264 k-points): 2.5 min on 4 vCPUs (Intel Xeon).", "r²SCAN single point with electric field gradients on a coarser k-mesh as a check (6 atoms, 1,650 k-points): 50 s on 4 vCPUs (Intel Xeon).", "r²SCAN single point (6 atoms, 720 k-points): 31 s on 4 vCPUs (AMD EPYC).", "Together these used 15 vCPU-minutes."]}}